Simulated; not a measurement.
{"formula": "Sc2PdZn", "space_group": "P4/mmm", "property": "optical response and colour of a metal", "method": {"name": "r²SCAN", "program": "dft", "known_error": "In our tests on 21 metals, its reflectance near 633 nm missed the measured one by 4 percentage points in the median, but by 19 to 28 in copper, TiN and AuAl₂, and in an earlier test by 38 in VN."}, "notes": ["The spectrum is that of independent particles, without local fields or spin–orbit coupling. The free electrons' damping isn't calculated, but taken as 0.1 eV. The transitions between bands are smeared by 0.1 eV, and their lifetimes, which would smooth peaks and dips, are left out.", "A reflectance is a flat surface's at normal incidence, and the colour is that of its mirror reflection in daylight. They and ε are means over polarisations. The film is free-standing and has that mean ε, and the sunlight is AM1.5G. The sphere is far smaller than the wavelength, and a value for a range is a mean over photon energy.", "The lowest plasmon is taken as the first energy at which ε₁ rises through zero with an ε₂ under 2, or under 5 if that zero is sharp. The strongest peak of energy loss can lie far higher. Over 8 eV ε₁ often grazes zero, so the plasmon can be many eV wide, and another zero could have counted. Its energy hasn't been tested against measurement."], "caution": "The crystal's structure or ground state is in some doubt; see the notes after the results.", "structure": {"cell": {"a": 4.666, "c": 3.33}, "sites": [["Sc", "2e", 0, 0.5, 0.5], ["Pd", "1a", 0, 0, 0], ["Zn", "1c", 0.5, 0.5, 0]], "relaxed_in": "r²SCAN", "starting_structure": "a calculated one from the Alexandria database"}, "values": {"unscreened_plasma_energy_of_free_electrons_eV": 5.09, "least_unscreened_plasma_energy_over_polarisations_eV": 4.92, "polarisation_of_plasmon_and_onset": "none, as they are those of the mean ε", "lowest_plasmon_eV": 12.67, "interband_onset_eV": null, "reflectance_percent": {"450 nm": 37, "550 nm": 43, "633 nm": 51, "650 nm": 53}, "permittivity_at_633_nm": {"ε1": -3.6, "ε2": 9.9}, "interband_ε2": {"0.5 eV": 56, "0.75 eV": 18, "1 eV": 18, "1.25 eV": 15, "1.5 eV": 14, "2 eV": 9.3, "3 eV": 7.3, "5 eV": 10}, "plasmonic_quality_−ε1/ε2_at_633_nm": 0.36, "colour_CIELAB": {"L*": 72, "a*": 4, "b*": 8, "C*": 9}, "sunlight_absorbed_by_an_opaque_piece_percent": 42, "daylight_through_a_10_nm_film_percent": 44, "width_of_hyperbolic_range_eV": 0.0, "absorption_of_a_small_sphere_in_water_um2_per_um3": {"400 to 700 nm": 26, "700 to 1350 nm": 8.1}, "mean_interband_ε2_from_800_to_2500_nm": 20}, "ground_state": {"method": "r²SCAN", "program": "dft", "energy_above_hull_meV_per_atom": 5, "magnetic_order": "none"}, "notes_on_the_results": {"notes": ["The free electrons' plasma energy is 5.09 eV (4.9 across c and 5.4 along c). The mean ε₁ first rises through zero at 2.43 eV, but with an ε₂ of 8.5 that is too damped to count as a plasmon. The lowest zero that is sharp, or has little loss, is the plasmon at 12.67 eV.", "Up to 8 eV, the mean ε₂ of the transitions between bands has a local peak of 10 at 5.4 eV. It is already over 1 at 0.3 eV, the lowest energy that is looked at, so no onset is given. A clear window, in which it stays under 1 just above the plasmon, is looked for only where the plasmon lies under 5 eV.", "At 633 nm, depending on the polarisation, it reflects 52% across c and 49% along c, a contrast of 3 points.", "The absorption of a small sphere of it in water has no strong, clear peak between 0.5 and 5 eV. The sphere's plasmon needs ε₁ near −3.5 and a small ε₂.", "From 2.25 eV to 2.69 eV, ε₁ is negative for one polarisation and positive for another, and that is the widest of several such stretches. But to count as hyperbolic it has to be larger in size than ε₂ in both, and no such range is 0.05 eV wide. Within that stretch it comes nearest at 2.38 eV, where ε is −0.70 + 8.6i across c and 0.74 + 8.4i along c.", "The remaining notes are on the crystal's structure and ground state.", "Another structure of this formula, one from OQMD in space group P4/mmm too but with its atoms arranged differently, lies 5 meV per atom below the crystal."]}, "run_times": {"this_property": ["r²SCAN single point with independent-particle optics (4 atoms, 784 k-points, 392-point k-mesh for the optics, 64 bands, k·p interpolation between the k-points): 31 s on 4 vCPUs (Intel Xeon)."]}}